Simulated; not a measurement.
{"formula": "V3CrPt12", "space_group": "P4/mmm", "property": "Bader charges", "method": {"name": "r²SCAN, with Bader's analysis of the density", "program": "our DFT code", "known_error": "In our tests on over 100 crystals, our DFT code's and VASP's mean charges of an element differed by 0.01 e in the median, and by about 0.3 e at most, in perchlorates, where our DFT code's match a calculation with all the electrons."}, "notes": ["A Bader charge is not an oxidation state: in a salt it's usually smaller, and in an alloy it also counts how the atoms share the space.", "Our own script averages the atoms' charges, and gives any maximum of the density on a bond between two like atoms of a non-metal or metalloid to those atoms.", "Electrons between the atoms, as in an electride, count as an atom's unless the density has a maximum there.", "The values leave out spin–orbit coupling.", "The remaining notes are on the crystal's structure and ground state.", "r²SCAN can give a metal moments that are too large, or that the real one lacks, and can choose the wrong order."], "structure": {"cell": {"a": 3.895, "c": 15.597}, "sites": [["V", "1a", 0, 0, 0], ["V", "2g", 0, 0, 0.2525], ["Cr", "1b", 0, 0, 0.5], ["Pt", "1c", 0.5, 0.5, 0], ["Pt", "1d", 0.5, 0.5, 0.5], ["Pt", "2h", 0.5, 0.5, 0.2489], ["Pt", "4i", 0, 0.5, 0.1247], ["Pt", "4i", 0, 0.5, 0.3726]], "relaxed_in": "r²SCAN", "starting_structure": "a calculated one from the Alexandria database"}, "values": {"mean_charges_e": {"V": 1.41, "Cr": 1.15, "Pt": -0.45}, "mean_basin_volumes_Å3": {"V": 9.1, "Cr": 9.7, "Pt": 16.6}}, "ground_state": {"method": "r²SCAN", "program": "our DFT code", "energy_above_hull_meV_per_atom": 0, "magnetic_order": "ferromagnetic"}, "run_times": {"this_property": ["Our DFT code, r²SCAN single point with Bader charges (16 atoms, 864 k-points, spin-polarised): 75 s on 16 vCPUs (AMD EPYC)."]}}